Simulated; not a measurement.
{"formula": "NbVRh2", "space_group": "P4/mmm", "property": "magnetic ground state among collinear orders", "method": {"name": "r²SCAN", "program": "dft", "known_error": "On metals of V to Ni other than oxides and halides in our tests, it told rightly whether a magnet has a net moment or is an antiferromagnet in 82 of 96, made strong magnets' net moments 14% too large on average, and gave moments to 13 of 22 that have no magnetic order. Its competing phases and elements may have used any of our builds. Put on one zero, their energies agreed within 0.13 meV per atom in nine of ten, but about one magnetic run in fifty ended in another state."}, "notes": ["The moments are spins alone, and a site's is that within a sphere whose radius is about 0.4 of its atom's shortest bond.", "Plain r²SCAN's moments in the antiferromagnetic metals that we tested were about right where the measured ones are large, but 1 to 2 μB too high where those are about 2 μB or less. Plain r²SCAN also gives moments, small or large, to many metals that have no magnetic order."], "caution": "Some of these results are doubtful; see the notes after them.", "structure": {"cell": {"a": 2.822, "c": 7.334}, "sites": [["Nb", "1a", 0, 0, 0], ["V", "1b", 0, 0, 0.5], ["Rh", "2h", 0.5, 0.5, 0.2741]], "relaxed_in": "r²SCAN", "starting_structure": "a calculated one from the Alexandria database"}, "values": {"magnetic_order": "antiferromagnetic", "kind_of_order_is_decided_in_this_method": true, "net_moment_μB_per_formula_unit": 0.0, "site_moments_μB": {"V": [1.01, -1.01]}, "list_of_orders": [{"order": "parallel spins", "energy_meV_per_magnetic_atom": 0}, {"order": "spins opposed in none of the V–V pairs at 2.82 Å, none at 3.99 Å and all at 7.34 Å", "energy_meV_per_magnetic_atom": 1.6}, {"order": "spins opposed in 1/4 of the V–V pairs at 2.82 Å, half at 3.99 Å and all at 7.34 Å", "energy_meV_per_magnetic_atom": 6.7}, {"order": "the ground state's order (spins opposed in 1/4 of the V–V pairs at 2.82 Å, half at 3.99 Å and none at 7.34 Å)", "energy_meV_per_magnetic_atom": 7.5}]}, "ground_state": {"method": "r²SCAN", "program": "dft", "energy_above_hull_meV_per_atom": 11}, "notes_on_the_results": {"notes": ["By their coarse meshes of k-points, the list's energies can be several meV off.", "Spins are opposed in 1/4 of the V–V pairs at 2.82 Å and in half at 3.99 Å. The spins form (100) layers 2.8 Å apart, two up and two down.", "This is the lowest state found from ten collinear starts. The list's distances and energies, per V, are from rougher runs with fewer k-points, on the structure relaxed from parallel spins. With the two compared states relaxed and with the full k-points, this state lies 6.7 meV per V below parallel spins. The list leaves out further states, from +27 up.", "In its magnetic order, a distortion shifts atoms by up to 0.05 Å, which is averaged out in the structure that is given."]}}